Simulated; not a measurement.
{"formula": "LaAgIn2", "space_group": "I4/mmm", "property": "relaxed structure and formation energy", "method": {"name": "r²SCAN", "program": "dft", "known_error": "On alloys and other crystals with few anions or none in our tests, it missed measured formation enthalpies by 0.05 eV per atom and volumes by 1.5% on average. Its competing phases and elements may have used any of our builds. Put on one zero, their energies agreed within 0.13 meV per atom in nine of ten, but about one magnetic run in fifty ended in another state."}, "notes": ["A learned potential took the relaxation's first steps, and DFT finished it. No distortion of lower symmetry was looked for, except any that an order of spins or orbitals brings, so the crystal may be unstable against one.", "The hull is built from a list of measured and predicted phases of these elements, in the same method. Most of those were relaxed by a learned potential and then loosely by DFT, which in a few left the potential's cell as it was.", "In our tests the cohesive energies of 22 transition metals missed by 0.4 eV per atom on average, and a compound carries its elements' errors in proportion.", "The states at the Fermi level are averaged over about 0.1 eV.", "A label such as In1 counts that element's sites, in the structure's order.", "The formation energy is relative to double hcp La, fcc Ag and tetragonal In."], "structure": {"cell": {"a": 4.873, "c": 17.19}, "sites": [["La", "4e", 0, 0, 0.1333], ["Ag", "4d", 0, 0.5, 0.25], ["In", "4c", 0, 0.5, 0], ["In", "4e", 0, 0, 0.3545]], "relaxed_in": "r²SCAN", "before_relaxation": {"source": "a guess, made by putting other elements into a known structure and scaling its cell", "space_group": "I4/mmm", "cell": {"a": 4.85, "c": 17.424}, "sites": [["La", "4e", 0, 0, 0.1297], ["Ag", "4d", 0, 0.5, 0.25], ["In", "4c", 0, 0.5, 0], ["In", "4e", 0, 0, 0.3547]]}}, "values": {"formation_energy_eV_per_atom": -0.48, "energy_above_hull_meV_per_atom": 38, "cohesive_energy_eV_per_atom": 3.38, "band_gap_eV": 0.0, "states_at_fermi_level_per_eV_per_atom": 0.44, "unenhanced_sommerfeld_coefficient_mJ_per_K2_per_mol_of_atoms": 1.04, "density_g_per_cm3": 7.75, "volume_Å3_per_atom": 25.51, "magnetic_order": "none", "dimensions_of_bonding": 3, "is_polar": false, "nearest_neighbours_Å": {"Ag–In": 3.03, "La–Ag": 3.16, "La–In": 3.34}, "neighbours": {"La": "4 Ag at 3.16 Å and 8 In (4 at 3.34 and 4 at 3.45 Å)", "Ag": "4 In at 3.03 Å, 4 La at 3.16 Å and 4 Ag at 3.45 Å [distorted cuboctahedron]", "In1": "4 La at 3.34 Å and 8 In (4 at 3.45 and 4 at 3.49 Å) [cuboctahedron]", "In2": "4 Ag at 3.03 Å, 4 La at 3.45 Å and 4 In at 3.49 Å"}, "lowest_mixture_of_other_formulas": [{"formula": "La3Ag4In7", "space_group": "C2/m", "share_of_atoms": 0.7, "formation_energy_eV_per_atom": -0.469, "structure_is_from": "Alexandria"}, {"formula": "La2AgIn3", "space_group": "P3m1", "share_of_atoms": 0.3, "formation_energy_eV_per_atom": -0.631, "structure_is_from": "our own calculations"}], "energy_above_that_mixture_meV_per_atom": 38}, "notes_on_the_results": {"notes": ["Another structure of this formula, one from Alexandria in space group Cmcm, lies 33 meV per atom below the crystal. That structure has a formation energy of −0.512 eV per atom and 25.2 Å³ per atom, and is listed with 8 atoms in its primitive cell. On its own mesh of k-points, that structure's gap is zero in r²SCAN.", "No lower state came from starting with parallel or opposed spins."]}, "run_times": {"relaxation_and_ground_state": ["The learned potential PET-MAD, first guess at the structure, which DFT may not use (8 atoms): 15 s on 4 vCPUs (Intel Xeon).", "r²SCAN single point, 11 runs: from 8 s (8 atoms, 147 k-points, light settings) to 45 s (16 atoms, 100 k-points, spin-polarised, light settings) on 4 vCPUs (Intel Xeon), summing to 3.7 min.", "r²SCAN single point, 2 runs (16 atoms, 100 k-points, spin-polarised, light settings): 14 to 16 s each on 16 vCPUs.", "r²SCAN relaxation (8 atoms, 243 k-points, 5 steps): 24 s on 4 vCPUs (Intel Xeon).", "r²SCAN single point with band energies (8 atoms, 243 k-points, bands at 127 k-points): 11 s on 16 vCPUs (Intel Xeon).", "Together these used 28 vCPU-minutes."]}}